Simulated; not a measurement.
{"material": "amorphous As₁₈Ge₁₅Se₆₇", "family": "infrared chalcogenide glasses", "design": {"base": "Se", "second": "Ge", "second_percent": 15, "third": "As", "third_percent": 18, "fourth": null, "fourth_percent": 0}, "nominal_atomic_percent": {"As": 18.0, "Ge": 15.0, "Se": 67.0}, "method": "One cell of this glass, which learned potentials quenched from the melt and DFT then relaxed. One cell's values scatter about the glass's. The melts were cooled under a load, which was chosen to bring six trial glasses near their measured densities. So fast a quench leaves more disorder than a real glass has, and the composition may really crystallise or unmix. VASP then calculated the cells in r²SCAN+rVV10 at one k-point, without spin. A cell counts as relaxed if no force is over 0.15 eV/Å. A learned potential proposes how the ions follow a strain or a field, and directions in which it slides are pinned. That can leave one cell's modulus a fifth too high. The moduli are Voigt's averages, an upper bound. Neighbours are counted within 0.4 Å of the sum of their covalent radii but not across four-membered rings, and their means are over the atoms. The mean bond length averages each kind of bond's median. The formation energy is from the elements' crystals and molecules, whose runs had their own cutoff and k-meshes, with no correction. The electrons' responses are plain r²SCAN's. The spectrum is of independent electrons on a finer mesh, with the empty bands raised by HSE06's shift. Tauc's line is fitted where α is 100,000 to 400,000 per cm. The index is at 1550 nm, from that spectrum alone. The index leaves out the defects' absorption, below the Tauc gap or under 0.25 eV in r²SCAN. A nearly gapless cell's index can be a fifth from the others'.", "check_against_measurements": {"summary": "Against measurements on chalcogenide films and glasses, this method's mean error, and its root-mean-square error in a change, were: density 3% low and 4% (32 cases, and 1 with no value); Young's modulus 14% low and 20% (32 cases); index 7% high and 11% (18 cases); dielectric constant κ 4% high and 24% (8 cases, and 2 with no value); Tauc gap 22% low and 29% (27 cases). Over amorphous materials of all sorts, they were 1% high and 2% for 50 bond lengths, and 1% high and 13% for 53 coordination numbers. Between like materials the Tauc gap did no better than predicting no change. There were too few cases to judge dielectric constant κ. No formation energy or thermal conductivity was compared.", "properties": {"density": {"bar": "met", "least_change_taken_as_resolved": "10%"}, "Young's modulus": {"bar": "missed, with an error in a change of 20%, against a bar of 13% and 44% for predicting no change", "least_change_taken_as_resolved": "22%"}, "refractive index": {"bar": "missed, with an error in a change of 11%, against a bar of 3.5% and 22% for predicting no change", "least_change_taken_as_resolved": "13%"}, "mean bond length": {"bar": "missed, with an error in a change of 2.7% among films, against a bar of 2% and 22% for predicting no change", "least_change_taken_as_resolved": "4%"}, "mean coordination number": {"bar": "missed, with an error in a change of 13% (15% among films), against a bar of 10% and 69% for predicting no change", "least_change_taken_as_resolved": "17%"}}, "failed": {"Tauc gap, between like materials": "an error in a change of 29%, against a bar of 9% and 24% for predicting no change"}}, "atoms_in_the_cell": {"As": 18, "Ge": 15, "Se": 67}, "density_g_per_cm3": 4.285, "youngs_modulus_gpa": 14.633, "mean_coordination": 2.48, "mean_bond_length_angstrom": 2.396, "formation_energy_ev_per_atom": -0.116, "static_dielectric_constant": 8.396, "refractive_index": 2.575, "tauc_gap_ev": 1.849, "bulk_modulus_gpa": 11.628, "shear_modulus_gpa": 5.671, "electronic_dielectric_constant": 6.474, "hse06_gap_between_levels_at_gamma_ev": 2.025, "failures": [], "structure_from_the_learned_potential": {"cubic_cell_side_angstrom": 14.428, "positions_angstrom": {"As": [[2.484, 9.229, 1.566], [13.462, 2.094, 2.774], [4.521, 4.01, 9.808], [6.684, 3.722, 5.493], [10.626, 10.209, 0.92], [3.186, 10.886, 9.824], [1.57, 5.293, 1.676], [11.461, 11.342, 11.041], [8.225, 12.278, 12.156], [9.34, 1.139, 12.108], [4.488, 3.905, 2.801], [6.787, 9.148, 10.231], [3.621, 14.017, 8.572], [2.171, 1.02, 11.723], [1.776, 5.239, 8.208], [6.823, 13.555, 4.767], [0.373, 6.234, 11.601], [11.646, 2.835, 9.003]], "Ge": [[2.981, 4.968, 12.847], [0.438, 10.151, 13.881], [0.61, 6.312, 4.962], [3.963, 11.177, 3.86], [12.617, 0.964, 6.042], [9.877, 8.116, 6.619], [10.048, 10.484, 9.249], [2.289, 9.499, 6.582], [10.547, 13.648, 8.309], [7.035, 6.394, 7.979], [11.905, 7.964, 3.447], [0.248, 13.805, 0.011], [7.391, 11.325, 2.64], [7.462, 4.457, 1.511], [9.6, 4.637, 13.122]], "Se": [[9.251, 0.799, 0.076], [11.246, 13.456, 6.051], [1.738, 11.081, 3.07], [12.887, 10.055, 3.994], [3.02, 1.291, 13.98], [9.724, 3.942, 0.965], [0.241, 8.288, 6.19], [2.475, 6.611, 3.531], [9.709, 1.392, 8.776], [8.879, 4.882, 7.786], [0.412, 9.793, 11.54], [2.517, 3.045, 8.941], [9.137, 8.671, 10.467], [9.71, 12.97, 14.008], [6.248, 2.355, 9.332], [10.718, 6.331, 7.937], [6.127, 6.829, 10.141], [14.116, 5.518, 9.393], [1.423, 11.727, 6.642], [7.592, 11.274, 4.997], [5.223, 10.682, 1.938], [2.403, 13.906, 0.949], [0.44, 13.802, 12.086], [8.708, 6.83, 13.245], [7.494, 13.677, 2.438], [2.277, 3.073, 2.331], [11.258, 9.904, 7.251], [4.733, 2.535, 4.749], [8.189, 3.244, 11.856], [5.53, 0.891, 7.679], [7.219, 5.353, 3.729], [13.512, 1.5, 8.201], [6.76, 6.21, 14.426], [11.048, 11.223, 3.101], [7.265, 14.382, 11.669], [9.71, 7.773, 4.301], [7.543, 8.484, 6.997], [4.385, 13.338, 4.716], [2.738, 6.645, 11.196], [12.742, 9.309, 10.701], [13.117, 1.081, 0.602], [11.401, 2.882, 5.328], [1.099, 11.828, 8.955], [13.485, 11.801, 0.441], [11.431, 7.936, 1.127], [11.116, 1.804, 3.27], [4.761, 11.914, 8.349], [4.584, 3.377, 12.179], [6.167, 9.237, 12.57], [5.324, 5.318, 6.726], [4.228, 9.265, 5.274], [8.62, 12.279, 8.612], [11.762, 4.796, 12.074], [13.008, 5.888, 3.796], [3.008, 8.756, 8.712], [12.39, 13.135, 9.742], [0.31, 8.35, 0.989], [14.303, 0.491, 4.415], [6.024, 11.565, 12.838], [0.772, 4.162, 12.895], [5.947, 2.669, 1.262], [2.75, 10.514, 13.941], [3.549, 6.041, 0.467], [3.965, 14.032, 10.94], [8.323, 9.643, 1.295], [0.784, 4.31, 6.221], [12.25, 2.61, 11.361]]}}, "structure_relaxed_by_dft": {"cubic_cell_side_angstrom": 14.414, "positions_angstrom": {"As": [[2.541, 9.151, 1.509], [13.445, 2.066, 2.94], [4.562, 4.087, 9.778], [6.665, 3.687, 5.473], [10.771, 10.197, 0.826], [2.93, 11.278, 9.822], [1.549, 5.277, 1.697], [11.372, 11.184, 11.043], [8.216, 12.234, 12.282], [9.405, 1.101, 12.122], [4.461, 3.85, 2.799], [6.635, 9.307, 10.192], [3.689, 14.185, 8.39], [2.278, 1.145, 11.741], [1.763, 5.244, 8.187], [6.825, 13.563, 4.438], [0.29, 6.238, 11.638], [11.626, 2.869, 9.043]], "Ge": [[2.985, 5.014, 12.853], [0.387, 10.15, 13.9], [0.598, 6.301, 4.97], [4.022, 10.899, 3.931], [12.626, 0.901, 6.145], [9.829, 8.059, 6.508], [9.945, 10.442, 9.175], [2.104, 9.55, 6.694], [10.488, 13.658, 8.413], [6.937, 6.475, 7.932], [11.946, 7.895, 3.396], [0.466, 13.823, 0.074], [7.382, 11.131, 2.511], [7.472, 4.46, 1.526], [9.584, 4.646, 13.13]], "Se": [[9.398, 0.789, 0.115], [11.374, 13.315, 6.231], [1.837, 10.972, 3.054], [12.938, 9.983, 3.948], [3.312, 1.259, 13.936], [9.75, 3.981, 1.007], [0.158, 8.15, 6.351], [2.452, 6.649, 3.535], [9.667, 1.454, 8.689], [8.764, 4.921, 7.952], [0.393, 9.76, 11.558], [2.57, 3.073, 8.918], [8.955, 8.615, 10.283], [9.907, 12.984, 13.974], [6.302, 2.378, 9.399], [10.631, 6.34, 7.935], [5.799, 7.053, 9.96], [14.096, 5.496, 9.411], [1.306, 11.802, 6.471], [7.869, 11.414, 4.826], [5.362, 9.903, 2.24], [2.69, 13.82, 0.845], [0.548, 13.922, 12.123], [8.631, 6.817, 13.17], [7.197, 13.441, 2.046], [2.228, 3.049, 2.357], [11.2, 9.863, 7.204], [4.697, 2.481, 4.741], [8.197, 3.203, 11.916], [5.695, 1.04, 7.619], [7.064, 5.375, 3.717], [13.501, 1.52, 8.294], [6.728, 6.197, 0.008], [11.082, 11.102, 3.09], [7.293, 14.341, 11.771], [9.729, 7.691, 4.183], [7.488, 8.467, 6.779], [4.444, 13.115, 4.663], [2.64, 6.734, 11.269], [12.83, 9.382, 10.355], [13.466, 1.233, 0.65], [11.317, 2.728, 5.335], [0.927, 12.216, 8.748], [13.574, 11.896, 0.545], [11.561, 7.935, 1.033], [11.093, 1.653, 3.269], [4.625, 11.964, 8.266], [4.658, 3.505, 12.163], [6.071, 9.282, 12.548], [5.285, 5.244, 6.73], [4.098, 9.111, 5.518], [8.549, 12.275, 8.6], [11.733, 4.855, 12.059], [13.02, 5.806, 3.765], [2.614, 9.05, 8.935], [12.126, 13.264, 10.099], [0.318, 8.318, 1.007], [14.305, 0.389, 4.519], [5.998, 11.583, 13.006], [0.791, 4.174, 12.941], [5.999, 2.634, 1.272], [2.724, 10.432, 13.859], [3.58, 5.974, 0.536], [4.02, 14.168, 10.766], [8.47, 9.561, 1.151], [0.771, 4.28, 6.224], [12.2, 2.643, 11.409]]}}, "run_times": ["melt and quench on a learned NEP in LAMMPS, and an anneal on PET-MAD-S 1.6, 6 runs (100 atoms): 683 to 737 s each on 4 vCPUs (Intel Xeon).", "r²SCAN+rVV10 relaxation in VASP, 6 runs (100 atoms): 588 to 6,858 s each on 16 vCPUs (AMD EPYC, Intel Xeon).", "r²SCAN response to a field in VASP, 4 runs (100 atoms): 1,568 to 2,649 s each on 16 vCPUs (AMD EPYC, Intel Xeon).", "r²SCAN+rVV10 force constants in VASP, 4 runs (100 atoms): 384 to 619 s each on 16 vCPUs (AMD EPYC, Intel Xeon).", "r²SCAN+rVV10 elastic constants in VASP, 6 runs (100 atoms): 586 to 1,358 s each on 16 vCPUs (AMD EPYC, Intel Xeon).", "HSE06 levels in VASP, 4 runs (100 atoms): 154 to 309 s each on 16 vCPUs (AMD EPYC, Intel Xeon).", "r²SCAN optical spectrum in VASP, 4 runs (100 atoms): 671 to 814 s each on 16 vCPUs (AMD EPYC)."]}